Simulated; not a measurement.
{"formula": "CeEuAgSi3", "space_group": "Fmmm", "property": "plasma frequency and Fermi velocity", "method": {"name": "r²SCAN", "program": "The DFT code and BoltzTraP2 26.3.1", "known_error": "In our tests on 28 metals, its plasma frequencies missed the measured ones by 13% in the median and were mostly too high, most of all in the magnets Fe and FeSn, at 1.7 and 2.6 times the measured."}, "notes": ["BoltzTraP2 interpolated the bands from 1205 irreducible k-points. The sums over the Fermi surface are at 300 K, without spin–orbit coupling. The plasma frequency is Drude's, unscreened. All electrons are taken to have one mean free path λ, which isn't calculated. Correlations that make electrons heavier are left out.", "These are the figures of the magnetic order that is given, and can change much with that order.", "Where Ce's 4f states lie at the Fermi level, their correlation can make the real velocity and plasma frequency far lower.", "The remaining notes are on the crystal's structure and ground state.", "r²SCAN leaves the 4f electron of trivalent Ce at the Fermi level, which can make an insulator a metal. A partly filled 4f shell has several states in r²SCAN, and a calculation can end in one that is up to 0.1 eV per atom above the lowest. r²SCAN puts Eu's filled 4f levels too high, which narrows the gap of a compound of divalent Eu or closes it, and its volume can be 5% too small.", "r²SCAN can give a metal moments that are too large, or that the real one lacks, and can choose the wrong order."], "caution": "The crystal's structure or ground state is in some doubt; see the notes after the results.", "structure": {"cell": {"a": 8.348, "b": 8.686, "c": 14.52}, "sites": [["Ce", "8h", 0, 0.2425, 0], ["Eu", "8f", 0.25, 0.25, 0.25], ["Ag", "8i", 0, 0, 0.3324], ["Si", "8i", 0, 0, 0.1614], ["Si", "16n", 0.2452, 0, 0.0807]], "relaxed_in": "r²SCAN", "starting_structure": "a calculated one from the Open Quantum Materials Database"}, "values": {"plasma_frequency_eV": 1.85, "rms_fermi_velocity_1e5_m_per_s": 2.21, "resistivity_times_mean_free_path_1e-16_ohm_m2": 36.7, "lowest_plasma_frequency_eV": 1.4, "highest_plasma_frequency_eV": 2.14, "resistivity_times_mean_free_path_along_best_axis_1e-16_ohm_m2": 27.6, "resistivity_times_mean_free_path_along_worst_axis_1e-16_ohm_m2": 52.1, "spin_polarisation_of_current_percent": -26}, "ground_state": {"method": "r²SCAN", "program": "dft", "energy_above_hull_meV_per_atom": 0, "magnetic_order": "ferrimagnetic", "kind_of_order_is_decided_in_this_method": false}, "notes_on_the_results": {"notes": ["The plasma frequency is 2.14 eV along a, 1.94 along c and 1.40 along b, with a root mean square of 1.85.", "The resistivity times λ is 27.6 × 10⁻¹⁶ Ω m² along a, 38.2 along c and 52.1 along b, with a harmonic mean of 36.7.", "The mean plasma frequency is 1.13 eV for the majority spin and 1.47 eV for the minority spin, which add in squares. In these sums the two spins have 0.33 and 0.26 states per eV and atom, with root-mean-square velocities of 1.79 and 2.66 × 10⁵ m/s. With one relaxation time, the current's spin polarisation is 26%, in favour of the minority spin.", "The remaining notes are on the crystal's structure and ground state.", "The magnetic order is undecided, since the lowest states are too close to rank with confidence."]}, "run_times": {"this_property": ["r²SCAN single point with band energies, 12 runs (24 atoms, 180 k-points, spin-polarised): from 2.9 min (bands at 38 k-points) to 8.3 min (bands at 402 k-points) on 16 vCPUs, summing to 58 min.", "BoltzTraP2, band interpolation and Boltzmann transport, 5 runs (24 atoms, 48 bands): from 5 s (38 irreducible k-points) to 21 s (1,205 irreducible k-points) on 4 vCPUs (Intel Xeon), summing to 54 s.", "Together these used 16 vCPU-hours."]}}